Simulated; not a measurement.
{"material": "amorphous Sb₃₉Ge₉Se₅₂", "family": "infrared chalcogenide glasses", "design": {"base": "Se", "second": "Sb", "second_percent": 39, "third": "Ge", "third_percent": 9, "fourth": null, "fourth_percent": 0}, "nominal_atomic_percent": {"Ge": 9.0, "Sb": 39.0, "Se": 52.0}, "method": "One cell of this glass, which learned potentials quenched from the melt and DFT then relaxed. One cell's values scatter about the glass's. The melts were cooled under a load, which was chosen to bring six trial glasses near their measured densities. So fast a quench leaves more disorder than a real glass has, and the composition may really crystallise or unmix. VASP then calculated the cells in r²SCAN+rVV10 at one k-point, without spin. A cell counts as relaxed if no force is over 0.15 eV/Å. A learned potential proposes how the ions follow a strain or a field, and directions in which it slides are pinned. That can leave one cell's modulus a fifth too high. The moduli are Voigt's averages, an upper bound. Neighbours are counted within 0.4 Å of the sum of their covalent radii but not across four-membered rings, and their means are over the atoms. The mean bond length averages each kind of bond's median. The formation energy is from the elements' crystals and molecules, whose runs had their own cutoff and k-meshes, with no correction. The electrons' responses are plain r²SCAN's. The spectrum is of independent electrons on a finer mesh, with the empty bands raised by HSE06's shift. Tauc's line is fitted where α is 100,000 to 400,000 per cm. The index is at 1550 nm, from that spectrum alone. The index leaves out the defects' absorption, below the Tauc gap or under 0.25 eV in r²SCAN. A nearly gapless cell's index can be a fifth from the others'.", "check_against_measurements": {"summary": "Against measurements on chalcogenide films and glasses, this method's mean error, and its root-mean-square error in a change, were: density 3% low and 4% (32 cases, and 1 with no value); Young's modulus 14% low and 20% (32 cases); index 7% high and 11% (18 cases); dielectric constant κ 4% high and 24% (8 cases, and 2 with no value); Tauc gap 22% low and 29% (27 cases). Over amorphous materials of all sorts, they were 1% high and 2% for 50 bond lengths, and 1% high and 13% for 53 coordination numbers. Between like materials the Tauc gap did no better than predicting no change. There were too few cases to judge dielectric constant κ. No formation energy or thermal conductivity was compared.", "properties": {"density": {"bar": "met", "least_change_taken_as_resolved": "10%"}, "Young's modulus": {"bar": "missed, with an error in a change of 20%, against a bar of 13% and 44% for predicting no change", "least_change_taken_as_resolved": "22%"}, "refractive index": {"bar": "missed, with an error in a change of 11%, against a bar of 3.5% and 22% for predicting no change", "least_change_taken_as_resolved": "13%"}, "mean bond length": {"bar": "missed, with an error in a change of 2.7% among films, against a bar of 2% and 22% for predicting no change", "least_change_taken_as_resolved": "4%"}, "mean coordination number": {"bar": "missed, with an error in a change of 13% (15% among films), against a bar of 10% and 69% for predicting no change", "least_change_taken_as_resolved": "17%"}}, "failed": {"Tauc gap, between like materials": "an error in a change of 29%, against a bar of 9% and 24% for predicting no change"}}, "atoms_in_the_cell": {"Ge": 9, "Sb": 40, "Se": 53}, "density_g_per_cm3": 5.214, "youngs_modulus_gpa": 20.095, "mean_coordination": 2.765, "mean_bond_length_angstrom": 2.642, "formation_energy_ev_per_atom": -0.159, "static_dielectric_constant": 27.509, "refractive_index": 3.501, "tauc_gap_ev": 1.199, "bulk_modulus_gpa": 16.626, "shear_modulus_gpa": 7.737, "electronic_dielectric_constant": 11.135, "hse06_gap_between_levels_at_gamma_ev": 0.992, "failures": [], "structure_from_the_learned_potential": {"cubic_cell_side_angstrom": 14.404, "positions_angstrom": {"Ge": [[8.246, 4.036, 9.466], [4.779, 9.432, 1.688], [10.9, 7.424, 12.751], [9.204, 4.401, 13.051], [2.212, 14.218, 4.766], [13.892, 0.06, 6.785], [13.633, 6.85, 4.577], [5.308, 5.339, 7.441], [1.835, 12.123, 8.458]], "Sb": [[6.228, 5.827, 1.678], [7.242, 1.79, 6.585], [12.019, 5.852, 8.138], [6.36, 11.872, 8.21], [7.195, 7.204, 10.912], [11.637, 4.57, 1.562], [5.515, 13.398, 3.165], [9.932, 13.277, 9.472], [0.997, 8.275, 8.288], [8.613, 10.419, 5.686], [3.178, 6.506, 4.042], [9.857, 3.294, 4.45], [14.231, 9.93, 13.168], [8.023, 10.696, 0.191], [9.944, 0.782, 0.449], [6.1, 6.967, 4.393], [13.244, 5.593, 12.17], [1.702, 12.92, 0.349], [3.795, 12.262, 11.546], [11.051, 8.17, 6.734], [12.055, 13.595, 13.745], [2.268, 7.303, 14.337], [3.005, 8.99, 6.326], [12.831, 7.728, 10.156], [3.645, 0.938, 14.257], [14.021, 0.399, 1.135], [4.484, 2.739, 3.817], [2.614, 2.106, 10.712], [11.298, 14.045, 4.469], [5.168, 5.056, 11.551], [13.443, 9.884, 6.776], [2.875, 3.564, 13.185], [6.293, 2.627, 10.59], [8.577, 0.277, 12.345], [11.587, 12.174, 1.779], [14.343, 1.092, 11.446], [11.264, 9.289, 1.759], [1.21, 4.305, 9.469], [0.647, 3.333, 4.872], [4.781, 8.695, 10.219]], "Se": [[3.556, 13.542, 9.257], [5.624, 7.854, 0.133], [2.522, 11.565, 6.267], [10.944, 11.525, 5.256], [10.299, 8.34, 10.55], [11.683, 0.851, 6.824], [6.108, 10.924, 10.957], [2.462, 9.476, 12.972], [9.367, 2.991, 7.711], [7.482, 14.128, 9.061], [14.262, 5.839, 6.69], [0.218, 2.309, 13.81], [9.01, 6.525, 14.068], [14.008, 7.546, 14.335], [7.535, 6.166, 8.517], [14.11, 13.286, 4.749], [4.847, 0.494, 5.317], [1.915, 1.778, 3.085], [0.968, 13.067, 12.192], [8.842, 0.886, 4.269], [13.211, 3.525, 10.223], [9.412, 12.214, 11.801], [8.854, 12.767, 1.576], [11.032, 9.707, 13.62], [2.537, 8.777, 2.147], [3.054, 12.581, 3.02], [11.185, 3.163, 13.741], [8.712, 9.209, 2.256], [1.669, 10.288, 9.902], [10.046, 4.683, 10.86], [1.183, 1.678, 7.059], [14.063, 13.098, 8.723], [3.733, 4.959, 1.939], [7.126, 12.5, 5.616], [0.341, 5.607, 2.95], [14.369, 9.091, 4.484], [1.362, 6.035, 11.442], [5.274, 8.841, 7.63], [10.468, 1.104, 10.765], [5.683, 9.516, 3.841], [3.0, 4.303, 5.712], [5.228, 14.233, 12.539], [11.274, 6.874, 4.475], [5.242, 2.897, 8.101], [5.604, 1.25, 1.552], [12.226, 2.622, 3.158], [5.424, 11.451, 0.619], [3.854, 5.849, 9.405], [6.949, 3.845, 4.873], [8.573, 10.467, 8.315], [7.247, 3.219, 13.347], [14.286, 10.98, 1.165], [9.16, 4.407, 2.25]]}}, "structure_relaxed_by_dft": {"cubic_cell_side_angstrom": 14.569, "positions_angstrom": {"Ge": [[8.363, 3.99, 9.632], [4.919, 9.571, 1.747], [11.063, 7.505, 12.834], [9.344, 4.482, 13.222], [2.279, 14.422, 4.713], [14.19, 0.125, 6.807], [13.761, 6.834, 4.548], [5.353, 5.285, 7.522], [1.849, 12.198, 8.502]], "Sb": [[6.188, 5.902, 1.553], [7.308, 1.747, 6.729], [12.142, 5.843, 8.098], [6.419, 12.01, 8.331], [7.235, 7.21, 10.956], [11.553, 4.708, 1.629], [5.615, 13.654, 3.282], [9.839, 13.694, 9.689], [1.082, 8.31, 8.305], [8.802, 10.736, 5.803], [3.137, 6.632, 4.044], [9.903, 3.441, 4.632], [14.324, 9.988, 13.326], [8.181, 10.963, 0.241], [10.116, 0.85, 0.641], [6.087, 6.979, 4.316], [13.36, 5.426, 12.069], [1.591, 12.999, 0.4], [3.892, 12.303, 11.637], [11.206, 8.225, 6.77], [12.204, 13.847, 13.994], [2.306, 7.526, 14.506], [3.105, 9.125, 6.382], [12.988, 7.677, 10.167], [3.672, 0.698, 14.469], [14.206, 0.471, 1.196], [4.533, 2.831, 3.809], [2.588, 1.967, 10.83], [11.545, 14.293, 4.542], [5.178, 5.232, 11.715], [13.677, 9.877, 6.779], [2.68, 3.27, 13.412], [6.333, 2.76, 10.823], [8.625, 0.283, 12.794], [11.792, 12.331, 1.854], [14.471, 0.946, 11.493], [11.389, 9.448, 1.687], [1.34, 4.244, 9.513], [0.669, 3.372, 4.821], [4.831, 8.773, 10.292]], "Se": [[3.606, 13.579, 9.344], [5.693, 8.028, 0.112], [2.536, 11.672, 6.292], [11.158, 11.82, 5.449], [10.577, 8.537, 10.575], [12.024, 1.033, 6.81], [6.196, 10.964, 11.07], [2.452, 9.702, 13.163], [9.46, 2.837, 7.93], [7.293, 14.28, 9.401], [14.388, 5.818, 6.671], [0.173, 2.296, 13.861], [9.153, 6.603, 14.262], [14.213, 7.599, 14.43], [7.601, 6.102, 8.6], [14.282, 13.421, 4.786], [4.803, 0.639, 5.372], [2.043, 1.855, 3.006], [1.021, 13.22, 12.387], [9.035, 0.987, 4.533], [13.395, 3.502, 10.172], [9.672, 12.487, 11.987], [9.052, 12.972, 1.724], [11.204, 9.825, 13.698], [2.639, 8.965, 2.176], [3.213, 12.726, 3.026], [11.283, 3.21, 13.979], [8.839, 9.358, 2.181], [1.571, 10.348, 9.922], [10.06, 4.961, 10.997], [1.371, 1.677, 7.04], [14.289, 13.294, 8.756], [3.673, 5.096, 1.929], [7.216, 12.756, 5.785], [0.314, 5.553, 2.922], [14.554, 9.081, 4.494], [1.327, 5.877, 11.583], [5.357, 8.98, 7.714], [10.252, 1.346, 11.084], [5.913, 9.542, 3.869], [3.037, 4.348, 5.657], [5.245, 14.307, 12.647], [11.384, 7.006, 4.466], [5.295, 2.913, 8.306], [5.637, 1.237, 1.505], [12.272, 2.81, 3.211], [5.586, 11.631, 0.75], [3.91, 5.881, 9.527], [7.064, 3.907, 5.182], [8.706, 10.704, 8.437], [7.449, 3.177, 13.498], [14.374, 11.043, 1.172], [9.096, 4.381, 2.36]]}}, "run_times": ["melt and quench on a learned NEP in LAMMPS, and an anneal on PET-MAD-S 1.6, 6 runs (98 to 102 atoms): 988 to 1,044 s each on 4 vCPUs (AMD EPYC).", "r²SCAN+rVV10 relaxation in VASP, 6 runs (98 to 102 atoms): 474 to 1,891 s each on 16 vCPUs (AMD EPYC, Intel Xeon).", "r²SCAN response to a field in VASP, with no result: 7,667 s on 16 vCPUs (AMD EPYC).", "r²SCAN+rVV10 elastic constants in VASP, 6 runs (98 to 102 atoms): 730 to 1,731 s each on 16 vCPUs (AMD EPYC).", "HSE06 levels in VASP, 4 runs (98 to 102 atoms): 159 to 324 s each on 16 vCPUs (AMD EPYC, Intel Xeon).", "r²SCAN optical spectrum in VASP, 4 runs (98 to 102 atoms): 575 to 802 s each on 16 vCPUs (AMD EPYC, Intel Xeon).", "r²SCAN response to a field in VASP, 3 runs (98 to 102 atoms): 1,216 to 3,899 s each on 16 vCPUs (AMD EPYC, Intel Xeon).", "r²SCAN+rVV10 force constants in VASP, 3 runs (98 to 102 atoms): 572 to 1,058 s each on 16 vCPUs (AMD EPYC)."]}